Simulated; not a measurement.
{"formula": "Ti2TaGe6", "space_group": "C222", "property": "relaxed structure and formation energy", "method": {"name": "r²SCAN", "program": "dft", "known_error": "On alloys and other crystals with few anions or none in our tests, it missed measured formation enthalpies by 0.05 eV per atom and volumes by 1.5% on average. Its competing phases and elements may have used one too. Put on one zero, their energies agreed within 0.13 meV per atom in nine of ten, but about one magnetic run in fifty ended in another state."}, "notes": ["A learned potential took the relaxation's first steps, and DFT finished it. No distortion of lower symmetry was looked for, except any that an order of spins or orbitals brings, so the crystal may be unstable against one.", "The values with spin–orbit coupling rest on a further run, with no atom moved. All the others leave it out.", "The hull is built from a list of measured and predicted phases of these elements, in the same method. Most of those were relaxed by a learned potential and then loosely by DFT, which in a few left the potential's cell as it was.", "In our tests the cohesive energies of 22 transition metals missed by 0.4 eV per atom on average, and a compound carries its elements' errors in proportion.", "The states at the Fermi level are averaged over about 0.1 eV.", "A label such as Ge1 counts that element's sites, in the structure's order.", "The formation energy is relative to ω-Ti (lower in r²SCAN than its usual form), bcc Ta and diamond Ge.", "Our list of phases has no other structure of this formula, so none was compared."], "structure": {"cell": {"a": 4.932, "b": 8.524, "c": 6.775}, "sites": [["Ti", "4k", 0.25, 0.25, 0.668], ["Ta", "2a", 0, 0, 0], ["Ge", "4g", 0, 0.3334, 0], ["Ge", "8l", 0.2442, 0.4167, 0.3354]], "relaxed_in": "r²SCAN", "before_relaxation": {"source": "a calculated one from the Alexandria database", "space_group": "C222", "cell": {"a": 4.963, "b": 8.581, "c": 6.828}, "sites": [["Ti", "4k", 0.25, 0.25, 0.6678], ["Ta", "2a", 0, 0, 0], ["Ge", "4g", 0, 0.3332, 0], ["Ge", "8l", 0.2456, 0.4162, 0.3357]]}}, "values": {"formation_energy_eV_per_atom": -0.337, "energy_above_hull_meV_per_atom": 47, "cohesive_energy_eV_per_atom": 4.85, "band_gap_eV": 0.0, "states_at_fermi_level_per_eV_per_atom": 0.31, "unenhanced_sommerfeld_coefficient_mJ_per_K2_per_mol_of_atoms": 0.73, "density_g_per_cm3": 8.31, "volume_Å3_per_atom": 15.82, "magnetic_order": "none", "formation_energy_with_spin_orbit_eV_per_atom": -0.336, "band_gap_with_spin_orbit_eV": 0.0, "states_at_fermi_level_with_spin_orbit_per_eV_per_atom": 0.31, "dimensions_of_bonding": 3, "is_polar": false, "nearest_neighbours_Å": {"Ge–Ge": 2.64, "Ti–Ge": 2.66, "Ta–Ge": 2.69}, "neighbours": {"Ti": "10 Ge at 2.66 to 2.87 Å, 2 Ta at 3.33 Å and 2 Ti at 3.36 Å", "Ta": "10 Ge (4 at 2.69, 2 at 2.84 and 4 at 2.85 Å) and 4 Ti at 3.33 Å", "Ge1": "2 Ti at 2.66 Å, 5 Ge (2 at 2.67, 1 at 2.84 and 2 at 2.85 Å) and 3 Ta (1 at 2.84 and 2 at 2.85 Å)", "Ge2": "5 Ge at 2.64 to 2.90 Å, 4 Ti at 2.66 to 2.87 Å and 1 Ta at 2.69 Å"}, "lowest_mixture_of_other_formulas": [{"formula": "Ti4TaGe4", "space_group": "P4_12_12", "share_of_atoms": 0.5, "formation_energy_eV_per_atom": -0.692, "structure_is_by_analogy": true}, {"formula": "Ge", "share_of_atoms": 0.411}, {"formula": "Ta5Ge3", "space_group": "I4/mcm", "share_of_atoms": 0.089, "formation_energy_eV_per_atom": -0.418, "structure_is_from": "our own calculations"}], "energy_above_that_mixture_meV_per_atom": 47}, "notes_on_the_results": {"notes": ["The relaxed crystal is itself among the listed phases, one from Alexandria.", "No lower state came from starting with parallel or opposed spins."]}, "run_times": {"relaxation_and_ground_state": ["The learned potential PET-MAD, first guess at the structure, which DFT may not use (9 atoms): 15 s on 4 vCPUs (AMD EPYC).", "r²SCAN single point, 8 runs (9 atoms): from 13 s (240 k-points, light settings) to 36 s (640 k-points) on 4 vCPUs (AMD EPYC), summing to 2.8 min.", "r²SCAN single point, 5 runs (spin-polarised, light settings): from 16 s (9 atoms, 240 k-points) to 24 s (18 atoms, 120 k-points) on 16 vCPUs (AMD EPYC), summing to 1.8 min.", "r²SCAN relaxation, 2 runs (9 atoms): 13 s (288 k-points, 6 steps) and 17 s (640 k-points, 4 steps) on 16 vCPUs (AMD EPYC).", "r²SCAN single point with band energies (9 atoms, 320 k-points, bands at 272 k-points): 18 s on 16 vCPUs (AMD EPYC).", "r²SCAN single point with density of states (9 atoms, 180 k-points, 1,440-point k-mesh for the density of states): 13 s on 16 vCPUs (AMD EPYC).", "r²SCAN+SOC single point with density of states (9 atoms, 180 k-points, 1,440-point k-mesh for the density of states): 67 s on 16 vCPUs (AMD EPYC).", "Together these used 75 vCPU-minutes."]}}